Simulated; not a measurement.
{"formula": "Ag2CdSnS4", "space_group": "Pc", "property": "Seebeck coefficient against doping and temperature", "of": {"carriers": "holes"}, "method": {"name": "Boltzmann equation at a constant relaxation time, on HSE06's bands with spin–orbit coupling, as our own script fitted them to its levels and r²SCAN's", "program": "The DFT code and BoltzTraP2 26.3.1", "known_error": "In our tests on 16 doped crystals with gaps under 1 eV in r²SCAN, it missed 66 measured coefficients by 20 μV/K in the median, and nine in ten by under 70. Our checks add no k-points between the lines that a note describes, so a value can occasionally be off by several times what they show, above all where many bands cross near an edge, as in a supercell."}, "notes": ["Each mass is that of one parabolic band with as many holes and the same conductivity or Seebeck coefficient.", "The values without an axis are for grains of all orientations side by side. In so low a symmetry the axes are the conductivity's principal ones, which are found anew at each doping and temperature.", "While one sign of carrier conducts, the coefficient depends on how the relaxation time changes with energy, and not on its length. The second set of values has scattering in proportion to the density of states, which in doped crystals missed measurements by more, nearly always falling short, and sometimes had the wrong sign.", "Doping only moves the Fermi level in the static crystal's bands, which is crude at 10²¹ per cm³. Phonon drag and polarons are left out, and whether the crystal can be so doped or so heated isn't calculated.", "The remaining notes are on the crystal's structure and ground state.", "r²SCAN+rVV10 puts Cu's and Ag's filled d levels too high, so such a compound's gap is typically 0.6 to 1.1 eV too narrow, and can close."], "structure": {"cell": {"a": 6.73, "b": 7.037, "c": 10.608, "beta": 129.5}, "sites": [["Ag", "2a", 0, 0.1566, 0], ["Ag", "2a", 0.2629, 0.3293, 0.7515], ["Cd", "2a", 0.7474, 0.324, 0.2448], ["Sn", "2a", 0.4981, 0.1742, 0.4981], ["S", "2a", 0.1353, 0.3306, 0.2552], ["S", "2a", 0.3736, 0.1474, 0.9961], ["S", "2a", 0.6271, 0.3324, 0.7421], ["S", "2a", 0.8579, 0.1781, 0.5]], "relaxed_in": "r²SCAN+rVV10", "starting_structure": "a calculated one from the Open Quantum Materials Database"}, "values": {"net_doping_per_cm3": [1e+18, 1e+19, 1e+20, 1e+21], "seebeck_coefficient_microvolt_per_K": {"300 K": [570, 374, 195, 71], "600 K": [682, 484, 291, 122], "900 K": [737, 539, 342, 158]}, "seebeck_coefficient_with_scattering_by_density_of_states_microvolt_per_K": {"300 K": [482, 289, 128, 35], "600 K": [602, 404, 216, 69], "900 K": [661, 466, 272, 99]}, "seebeck_coefficient_by_axis_microvolt_per_K": {"best conducting": {"300 K": [547, 352, 180, 77], "600 K": [664, 466, 306, 132], "900 K": [751, 553, 356, 168]}, "second": {"300 K": [584, 387, 199, 72], "600 K": [699, 501, 275, 120], "900 K": [724, 526, 340, 154]}, "third": {"300 K": [590, 393, 211, 62], "600 K": [684, 486, 292, 113], "900 K": [735, 537, 330, 151]}}, "conductivity_over_relaxation_time_1e18_per_ohm_m_s": {"300 K": [0.022, 0.22, 2.1, 20], "600 K": [0.02, 0.2, 2.0, 18], "900 K": [0.018, 0.18, 1.8, 16]}, "conductivity_over_relaxation_time_by_axis_1e18_per_ohm_m_s": {"best conducting": {"300 K": [0.027, 0.27, 2.4, 21], "600 K": [0.021, 0.21, 2.0, 20], "900 K": [0.019, 0.19, 1.9, 18]}, "second": {"300 K": [0.02, 0.2, 2.1, 19], "600 K": [0.02, 0.2, 2.0, 18], "900 K": [0.017, 0.17, 1.7, 15]}, "third": {"300 K": [0.019, 0.19, 2.0, 18], "600 K": [0.019, 0.19, 1.9, 17], "900 K": [0.017, 0.17, 1.7, 15]}}, "undoped_seebeck_coefficient_microvolt_per_K": {"900 K": -673}, "undoped_seebeck_coefficient_with_scattering_by_density_of_states_microvolt_per_K": {"900 K": -873}, "undoped_seebeck_coefficient_by_axis_microvolt_per_K": {"best conducting": {"900 K": -673}, "second": {"900 K": -675}, "third": {"900 K": -671}}, "undoped_conductivity_over_relaxation_time_1e18_per_ohm_m_s": {"900 K": 0.00034}, "undoped_conductivity_over_relaxation_time_by_axis_1e18_per_ohm_m_s": {"best conducting": {"900 K": 0.00037}, "second": {"900 K": 0.00033}, "third": {"900 K": 0.00033}}, "undoped_carriers_of_each_sign_per_cm3": {"900 K": 2300000000000000.0}, "fermi_level_below_the_valence_band_top_eV": {"300 K": [-0.1, -0.04, 0.03, 0.17], "600 K": [-0.27, -0.15, -0.02, 0.15], "900 K": [-0.46, -0.28, -0.1, 0.12]}, "conductivity_mass_in_electron_masses": {"300 K": [1.3, 1.3, 1.3, 1.4], "600 K": [1.4, 1.4, 1.4, 1.5], "900 K": [1.6, 1.6, 1.6, 1.7]}, "seebeck_mass_in_electron_masses": {"300 K": [1.8, 1.8, 2.0, 2.4], "600 K": [2.2, 2.2, 2.2, 2.3], "900 K": [2.2, 2.2, 2.2, 2.2]}, "highest_power_factor_over_relaxation_time_1e10_W_per_m_K2_s": {"300 K": 10, "600 K": 28, "900 K": 40}, "doping_at_that_power_factor_per_cm3": {"300 K": 5e+20, "600 K": 7e+20, "900 K": 9e+20}, "seebeck_coefficient_at_that_power_factor_microvolt_per_K": {"300 K": 97, "600 K": 142, "900 K": 167}, "with_a_coefficient_of_at_least_100_microvolt_per_K": {"highest_power_factor_over_relaxation_time_1e10_W_per_m_K2_s": {"300 K": 10}, "doping_at_that_power_factor_per_cm3": {"300 K": 5e+20}, "seebeck_coefficient_at_that_power_factor_microvolt_per_K": {"300 K": 101}}, "gap_of_these_bands_eV": 1.59}, "ground_state": {"method": "r²SCAN+rVV10", "program": "dft", "energy_above_hull_meV_per_atom": 6, "magnetic_order": "none"}, "notes_on_the_results": {"notes": ["The bands are r²SCAN's, corrected by a fit to HSE06's own levels at 36 k-points. Near the edges the fit misses a point that is left out of it by about 4 meV, on average.", "The bands have a gap of 1.59 eV, against a gap of 0.91 eV in r²SCAN with spin–orbit coupling.", "Within 0.3 eV of their top, the valence bands have maxima at Γ (one valley), at Γ (one valley, 0.03 eV lower) and at Γ (one valley, 0.09 eV lower).", "The sums count the calculated bands' states within 1.2 eV of the band edges, with BoltzTraP2's limit on the Fermi function's argument (fd._FD_XMAX) set to 60. For the second set, our script finds the mean squared velocity at each energy in bins of 0.005 meV, on up to eight randomly shifted k-meshes.", "BoltzTraP2 interpolated the bands from 559 k-points that symmetry leaves distinct, and misses further points near the edges by about 1 meV. The crystal's lattice planes lie up to 8.2 Å apart, so each k-point near a band edge was put on a line of 12 across the zone, at right angles to those planes. As a check, the sums were repeated with lines of half as many, and with a Fourier series that is smoother from one line to the next, each time with other random shifts. That changes the given tables of Seebeck coefficients and conductivities by 3% or less, with a coefficient's size taken as at least 86 μV/K and at most 500.", "The undoped values hang on the gap, and the coefficient above all on the assumption that electrons and holes have the same relaxation time. At 900 K they hold only for a perfect crystal, since a real one's defects can outnumber so few carriers. At 300 and 600 K so few carriers cross the gap that they aren't given.", "The highest power factor is sought among the dopings of 10¹⁷ to 10²¹ per cm³ that give the coefficient the carriers' own sign, and leave the Fermi level within 0.5 eV of the gap. At 300 K its coefficient is under 100 μV/K in size, so the carriers' own conduction of heat would leave a poor thermoelectric."]}, "run_times": {"this_property": ["r²SCAN single point (16 atoms, 36 k-points): 19 s on 4 vCPUs (AMD EPYC).", "r²SCAN single point (16 atoms, 96 k-points): 12 s on 16 vCPUs (AMD EPYC).", "r²SCAN single point with band energies (16 atoms, 72 k-points, bands at 127 k-points): 30 s on 16 vCPUs (AMD EPYC).", "r²SCAN single point with band energies (16 atoms, 72 k-points, bands at 5 k-points): 36 s on 4 vCPUs (AMD EPYC).", "r²SCAN+SOC single point with band energies, 6 runs (16 atoms, 48 k-points): from 32 s (bands at 6 k-points) to 90 s (bands at 74 k-points) on 16 vCPUs (AMD EPYC), summing to 5.5 min.", "Gaussian-process model of a hybrid's correction to the bands, 3 runs: 2 to 3 s each on 4 vCPUs (AMD EPYC), summing to 7 s.", "HSE06+SOC single point with band energies, 4 runs (16 atoms, 12 k-points, light settings): from 1.7 min (bands at 6 k-points) to 2.5 min (bands at 9 k-points) on 32 vCPUs (AMD EPYC), summing to 8.5 min.", "r²SCAN+SOC single point with band energies, 5 runs (16 atoms, 48 k-points): from 1.8 min to 7.0 min (both of those: bands at 82 k-points) on 16 vCPUs (Intel Xeon), summing to 16 min.", "BoltzTraP2, band interpolation and Boltzmann transport, 3 runs (16 atoms, 20 bands): from 27 s to 41 s (both of those: 559 irreducible k-points) on 4 vCPUs (AMD EPYC), summing to 1.7 min.", "BoltzTraP2, band interpolation and search for valleys (16 atoms, 20 bands, 153 irreducible k-points): 11 s on 4 vCPUs (AMD EPYC).", "Together these used 11 vCPU-hours."]}}